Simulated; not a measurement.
{"formula": "Sr3Au2Ga3", "space_group": "Cmcm", "property": "Mössbauer parameters", "of": {"nucleus": "197Au"}, "method": {"name": "r²SCAN", "program": "dft", "known_error": "Those of linear gold(I) were 11 to 38% too small, and those of square-planar gold(III) up to 1.9 mm/s off, most of all where the measured one is near zero."}, "notes": ["Spin–orbit coupling is left out, which can move the gradients at and beside Au. In our tests it moved some heavy elements' by next to nothing, and Bi's in Bi₂Se₃ by over half.", "The line was fitted to shifts from −1.47 to +2.45 mm/s, so one outside that range may be further off."], "structure": {"cell": {"a": 4.495, "b": 11.662, "c": 16.448}, "sites": [["Sr", "4c", 0, 0.0674, 0.25], ["Sr", "8f", 0, 0.3546, 0.0934], ["Au", "8f", 0, 0.3535, 0.6175], ["Ga", "4c", 0, 0.7776, 0.25], ["Ga", "8f", 0, 0.0739, 0.0531]], "relaxed_in": "r²SCAN", "starting_structure": "a calculated one from the Alexandria database"}, "values": {"sites": {"Au": {"isomer_shift_mm_per_s": null, "quadrupole_splitting_mm_per_s": 3.72, "Vzz_1e21_V_per_m2": 35.0, "asymmetry": 0.08, "Vzz_axis": "at 88° to its shortest bond (to Ga)"}}}, "ground_state": {"method": "r²SCAN", "program": "dft", "energy_above_hull_meV_per_atom": 64, "magnetic_order": "none"}, "notes_on_the_results": {"notes": ["The parameters are for atoms at rest. Velocities are for the γ ray of 77.3 keV. The splitting has the sign of eQVzz, for the ground level's tabulated quadrupole moment Q of +547 mb (Stone, IAEA, INDC(NDS)-0833, 2021).", "At Au the isomer shift comes out as +5.27 mm/s.", "By Löwdin's projections in the DFT code, Au's d orbitals hold 9.61 electrons, and dxy + dx²−y² − (dxz + dyz)/2 − dz² is −0.06, with z along the axis of Vzz. These counts move charge from anions to cations, so they compare only between sites with like neighbours, and to about 0.03 electron. A positive imbalance makes Vzz more positive, but uneven p orbitals, which aren't counted, often outweigh it.", "The isomer shift is against a source in Pt, from the density at the nucleus by a straight line that is fitted to the measured shifts of 12 sites. It misses those by nearly a fifth of their range, so the shift isn't given as a value."]}, "run_times": {"this_property": ["r²SCAN single point with electric field gradients (16 atoms, 480 k-points): 99 s on 4 vCPUs (Intel Xeon).", "r²SCAN single point with electric field gradients on a coarser k-mesh as a check (16 atoms, 216 k-points): 83 s on 4 vCPUs (Intel Xeon).", "r²SCAN single point (16 atoms, 216 k-points): 33 s on 16 vCPUs (AMD EPYC).", "Together these used 21 vCPU-minutes."]}}